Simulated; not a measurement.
{"material": "amorphous In₅₄Sn₃₂Si₁₄ oxide", "family": "amorphous oxide semiconductors", "design": {"base": "In", "second": "Si", "second_percent": 14, "third": "Sn", "third_percent": 32, "fourth": null, "fourth_percent": 0}, "nominal_atomic_percent": {"In": 19.78, "O": 63.37, "Si": 5.13, "Sn": 11.72}, "method": "One cell of this glass, which learned potentials quenched from the melt and DFT then relaxed. One cell's values scatter about the glass's. Springs kept the hot anions from pairing. So fast a quench leaves more disorder than a real glass has, and the composition may really crystallise or unmix. VASP then calculated the cells in r²SCAN+rVV10 at one k-point, without spin. A cell counts as relaxed if no force is over 0.15 eV/Å. A learned potential proposes how the ions follow a strain or a field, and directions in which it slides are pinned. That can leave one cell's modulus a fifth too high. The moduli are Voigt's averages, an upper bound. Neighbours are counted within 1.32 times the cation's usual distance to its three nearest anions, and their means are over the cations. The mean bond length averages each kind of bond's median. The formation energy is from the elements' crystals and molecules, whose runs had their own cutoff and k-meshes, with no correction. The electrons' responses are plain r²SCAN's. The spectrum is of independent electrons on a finer mesh, with the empty bands raised by HSE06's shift. Tauc's line is fitted where α is 30,000 to 200,000 per cm, and no gap is given where it ends well below the cells' lowest transitions. The index is at 633 nm, from ε∞ in a finite field, with that spectrum's dispersion.", "check_against_measurements": {"summary": "Against measurements on dense films and bulk glasses of oxides and oxynitrides, this method's mean error, and its root-mean-square error in a change, were: density 1% low and 5% (45 cases); Young's modulus 18% low and 21% (29 cases); index 1% high and 3% (34 cases); dielectric constant κ 3% low and 37% (76 cases); Tauc gap 13% low and 23% (31 cases, and 1 with no value). Over amorphous materials of all sorts, they were 1% high and 2% for 50 bond lengths, and 1% high and 13% for 53 coordination numbers. No formation energy or thermal conductivity was compared.", "properties": {"density": {"bar": "met", "least_change_taken_as_resolved": "12%"}, "Young's modulus": {"bar": "missed, with an error in a change of 21% (23% among films), against a bar of 11% and 64% for predicting no change", "least_change_taken_as_resolved": "26%"}, "refractive index": {"bar": "missed, with an error in a change of 4.1% among films, against a bar of 3.5% and 19% for predicting no change", "least_change_taken_as_resolved": "7%"}, "dielectric constant κ": {"bar": "missed, with an error in a change of 37% (45% among films), against a bar of 15% and 90% for predicting no change", "least_change_taken_as_resolved": "57%"}, "mean bond length": {"bar": "missed, with an error in a change of 2.7% among films, against a bar of 2% and 22% for predicting no change", "least_change_taken_as_resolved": "4%"}, "mean coordination number": {"bar": "missed, with an error in a change of 13% (15% among films), against a bar of 10% and 69% for predicting no change", "least_change_taken_as_resolved": "17%"}}}, "atoms_in_the_cell": {"In": 20, "O": 64, "Si": 5, "Sn": 12}, "density_g_per_cm3": 6.276, "youngs_modulus_gpa": 112.367, "mean_coordination": 5.649, "mean_bond_length_angstrom": 2.086, "formation_energy_ev_per_atom": -1.956, "bulk_modulus_gpa": 117.841, "shear_modulus_gpa": 41.894, "failures": [], "structure_from_the_learned_potential": {"cubic_cell_side_angstrom": 10.918, "positions_angstrom": {"In": [[4.289, 4.702, 9.875], [9.858, 8.858, 8.193], [6.367, 9.286, 2.027], [2.509, 2.54, 4.461], [1.993, 9.92, 6.995], [10.576, 4.445, 3.216], [1.18, 9.458, 10.593], [5.999, 7.847, 9.951], [8.468, 10.606, 10.573], [0.927, 7.961, 3.31], [4.393, 8.201, 5.111], [9.293, 7.445, 0.891], [8.679, 3.76, 5.918], [3.602, 4.234, 2.318], [1.093, 5.712, 0.215], [8.007, 2.076, 3.056], [7.259, 10.851, 6.603], [5.551, 1.797, 0.677], [7.452, 4.609, 0.74], [10.21, 2.783, 0.174]], "O": [[3.039, 9.256, 9.454], [3.454, 2.94, 8.866], [2.271, 5.179, 9.329], [8.877, 2.086, 7.397], [0.122, 6.341, 2.125], [10.028, 1.006, 10.205], [1.646, 0.535, 0.604], [1.91, 5.825, 6.851], [10.268, 7.747, 4.801], [7.409, 6.295, 10.109], [10.211, 5.09, 5.181], [6.811, 4.343, 4.738], [10.568, 4.741, 7.809], [6.08, 3.718, 10.097], [9.946, 10.797, 4.175], [4.119, 0.634, 10.4], [5.657, 9.691, 9.041], [5.236, 5.622, 2.194], [7.97, 6.192, 2.089], [7.665, 4.409, 7.644], [9.987, 8.96, 10.349], [3.964, 9.896, 3.454], [4.89, 8.44, 0.735], [8.658, 9.303, 6.155], [1.688, 3.945, 3.218], [3.885, 1.192, 5.402], [6.114, 1.491, 7.627], [7.147, 1.277, 10.312], [10.373, 9.074, 2.113], [8.687, 3.675, 9.969], [1.178, 3.506, 0.369], [0.733, 8.094, 7.339], [6.592, 3.097, 1.931], [3.559, 0.244, 7.893], [8.216, 9.112, 3.489], [3.855, 3.173, 0.532], [2.308, 2.853, 6.491], [2.871, 7.249, 3.741], [8.672, 10.579, 8.344], [9.488, 2.802, 4.29], [5.712, 9.879, 5.49], [3.387, 8.358, 6.908], [6.126, 0.363, 2.246], [4.979, 3.901, 6.81], [9.988, 5.877, 10.579], [2.127, 8.98, 1.668], [8.809, 0.345, 1.87], [9.214, 6.967, 7.623], [7.751, 7.015, 5.01], [7.593, 8.842, 0.44], [1.367, 7.458, 9.984], [0.639, 10.352, 8.592], [0.907, 2.34, 8.881], [6.989, 1.232, 4.765], [3.779, 1.567, 2.704], [1.312, 0.935, 3.653], [1.37, 9.601, 4.862], [5.132, 6.139, 5.206], [3.024, 5.859, 0.997], [0.488, 0.644, 6.288], [4.263, 3.797, 4.277], [9.264, 3.595, 1.776], [5.591, 7.897, 3.314], [4.491, 6.624, 9.093]], "Si": [[4.2, 10.371, 9.22], [9.377, 10.114, 2.834], [8.7, 8.28, 4.911], [0.5, 0.055, 4.78], [5.244, 4.519, 5.359]], "Sn": [[7.306, 2.665, 8.787], [2.616, 10.872, 2.33], [10.881, 6.435, 6.448], [3.896, 7.35, 2.028], [6.636, 6.144, 3.628], [2.423, 2.078, 10.431], [4.189, 2.071, 7.176], [10.391, 1.026, 8.185], [5.222, 0.459, 4.121], [1.55, 4.026, 7.863], [8.898, 5.457, 8.914], [2.619, 7.185, 8.42]]}}, "structure_relaxed_by_dft": {"cubic_cell_side_angstrom": 10.893, "positions_angstrom": {"In": [[4.278, 4.702, 9.864], [9.835, 8.829, 8.184], [6.354, 9.271, 2.029], [2.5, 2.536, 4.451], [1.988, 9.902, 6.969], [10.551, 4.436, 3.203], [1.163, 9.442, 10.576], [5.99, 7.833, 9.925], [8.432, 10.579, 10.545], [0.938, 7.943, 3.299], [4.393, 8.18, 5.101], [9.282, 7.425, 0.889], [8.664, 3.733, 5.904], [3.609, 4.221, 2.315], [1.083, 5.692, 0.218], [7.992, 2.072, 3.052], [7.248, 10.838, 6.592], [5.529, 1.794, 0.695], [7.429, 4.597, 0.746], [10.175, 2.756, 0.189]], "O": [[3.032, 9.224, 9.442], [3.449, 2.929, 8.853], [2.254, 5.161, 9.309], [8.846, 2.066, 7.376], [0.121, 6.332, 2.117], [10.01, 0.985, 10.185], [1.631, 0.539, 0.604], [1.901, 5.806, 6.823], [10.255, 7.74, 4.786], [7.384, 6.276, 10.086], [10.162, 5.092, 5.153], [6.806, 4.327, 4.731], [10.523, 4.714, 7.773], [6.06, 3.712, 10.077], [9.921, 10.783, 4.161], [4.098, 0.621, 10.402], [5.653, 9.68, 9.013], [5.246, 5.607, 2.161], [7.98, 6.174, 2.093], [7.635, 4.392, 7.617], [9.953, 8.933, 10.328], [3.977, 9.879, 3.429], [4.88, 8.438, 0.725], [8.641, 9.289, 6.137], [1.686, 3.947, 3.212], [3.862, 1.172, 5.393], [6.085, 1.482, 7.616], [7.117, 1.275, 10.298], [10.379, 9.07, 2.097], [8.668, 3.652, 9.943], [1.165, 3.493, 0.386], [0.731, 8.075, 7.319], [6.56, 3.102, 1.949], [3.537, 0.249, 7.892], [8.211, 9.089, 3.465], [3.837, 3.166, 0.53], [2.29, 2.846, 6.474], [2.874, 7.228, 3.736], [8.642, 10.55, 8.329], [9.494, 2.776, 4.284], [5.711, 9.854, 5.479], [3.381, 8.339, 6.891], [6.148, 0.376, 2.26], [4.967, 3.888, 6.812], [9.959, 5.854, 10.543], [2.139, 8.954, 1.656], [8.802, 0.356, 1.848], [9.181, 6.946, 7.6], [7.733, 6.999, 4.998], [7.571, 8.809, 0.442], [1.346, 7.443, 9.967], [0.649, 10.331, 8.572], [0.896, 2.34, 8.863], [6.98, 1.253, 4.78], [3.788, 1.577, 2.681], [1.318, 0.929, 3.618], [1.376, 9.586, 4.841], [5.126, 6.127, 5.207], [3.029, 5.843, 0.979], [0.485, 0.659, 6.266], [4.256, 3.784, 4.277], [9.228, 3.588, 1.777], [5.586, 7.873, 3.304], [4.477, 6.618, 9.076]], "Si": [[4.187, 10.346, 9.21], [9.367, 10.099, 2.814], [8.684, 8.265, 4.895], [0.502, 0.067, 4.758], [5.24, 4.509, 5.36]], "Sn": [[7.273, 2.658, 8.77], [2.628, 10.851, 2.308], [10.848, 6.42, 6.426], [3.89, 7.337, 2.013], [6.633, 6.12, 3.613], [2.406, 2.081, 10.41], [4.171, 2.064, 7.163], [10.366, 1.022, 8.169], [5.222, 0.468, 4.122], [1.535, 4.022, 7.839], [8.862, 5.437, 8.889], [2.603, 7.18, 8.407]]}}, "run_times": ["melt and quench on the learned potential PET-MAD-S 1.6 (with VASP's single points, to correct its pressure), 6 runs (101 atoms): 2,956 to 11,200 s each on 16 vCPUs (AMD EPYC).", "r²SCAN+rVV10 relaxation in VASP, 6 runs (101 atoms): 1,181 to 3,770 s each on 16 vCPUs (AMD EPYC, Intel Xeon).", "r²SCAN response to a field in VASP, 4 runs (101 atoms): 1,585 to 3,233 s each on 16 vCPUs (AMD EPYC, Intel Xeon).", "r²SCAN+rVV10 force constants in VASP, 4 runs (101 atoms): 871 to 1,321 s each on 16 vCPUs (AMD EPYC).", "r²SCAN+rVV10 elastic constants in VASP, 6 runs (101 atoms): 1,472 to 2,993 s each on 16 vCPUs (AMD EPYC).", "HSE06 levels in VASP, 4 runs (101 atoms): 365 to 463 s each on 16 vCPUs (AMD EPYC).", "r²SCAN optical spectrum in VASP, 4 runs (101 atoms): 1,653 to 2,296 s each on 16 vCPUs (AMD EPYC, Intel Xeon)."]}